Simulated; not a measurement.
{"formula": "CaLaSb", "space_group": "I4/mmm", "property": "phonon-limited electrical resistivity", "method": {"name": "An attempt at harmonic phonons and their coupling to the electrons by linear response in r²SCAN, without spin–orbit coupling, and then at the Boltzmann equation, whose result our own script scales to the converged plasma energy", "program": "dft", "known_error": "In our tests it gave 0.35 to 1.6 times the measured resistivities of 37 compounds, and typically 0.85 times."}, "notes": ["The second relaxation and the linear response have no dispersion forces."], "caution": "Some of these results are doubtful; see the notes after them.", "values": {"resistivity_300K_microohm_cm": null}, "structure": {"cell": {"a": 4.684, "c": 17.377}, "sites": [["Ca", "4c", 0, 0.5, 0], ["La", "4e", 0, 0, 0.1785], ["Sb", "4e", 0, 0, 0.3678]], "relaxed_in": "r²SCAN+rVV10", "starting_structure": "a calculated one, made by putting other elements into a structure from the Materials Project or the Crystallography Open Database and relaxing it with the learned potential PET-OMat"}, "ground_state": {"method": "r²SCAN+rVV10", "program": "dft", "energy_above_hull_meV_per_atom": 0, "magnetic_order": "antiferromagnetic"}, "notes_on_the_results": {"notes": ["No value is given. The ground state has moments, which a run in PBEsol didn't keep, and this calculation is of the crystal without them.", "The run's numbers follow all the same. They may be far off.", "The DFT code relaxed the crystal again in r²SCAN, where its volume is 1.6% larger. Linear response gave its harmonic phonons and their coupling to the electrons, on a mesh that stands for a supercell 13 Å wide. The electrons' smearing of 0.4 eV, with which the phonons were calculated, can hide a weak charge-density wave. For the sums over the Fermi surface, the phonons and their coupling were interpolated onto a much denser mesh.", "By the Boltzmann equation, phonons give a perfect crystal 72.4 μΩ cm at 300 K, as the inverse of its mean conductivity. It is 51.0 in the plane of a and b, and 452 along c.", "Carriers, in r²SCAN: a plasma energy of 2.12 eV, 0.47 states per eV per atom at the Fermi level, and a root mean square speed of 0.34 × 10⁶ m/s. The plasma energy is a root mean square over directions. It is 2.53 in the plane of a and b, and 0.824 along c.", "Scattering: λ = 0.24, and λ_tr = 0.27 with each collision counted by how much it turns the current. Half of λ_tr comes from phonons under 8.8 meV. The lifetime, by Drude's formula, is 15.1 fs.", "In μΩ cm, the resistivity is 1207 λ_tr over the square of the plasma energy in eV, times 0.98 for how fully 300 K excites the phonons, and times 1.02 for the rest: the current favours the states that scatter least, and the bands change within kT of the Fermi level. With only the temperature and the phonons' excitation changed, as in Ziman's formula, it rises by 0.343% per K at 300 K, and falls to 15.4 μΩ cm at 77 K, where that formula errs high. Half of the resistivity at 77 K comes from phonons under 8.5 meV.", "The mean free path, weighted by the current, is 5.35 nm. A square wire 8 nm wide along a, the best of three directions at right angles, would have 81.8 μΩ cm, if its walls scatter every electron diffusely. Wires in other directions may differ: in our two tests on cubic metals, they gave up to 7% more in NiAl, and about twice as much in ReO₃.", "By Drude's formula, the resistivity is scaled from the plasma energy on the Fermi surface's mesh to the converged one. The mean free path isn't scaled, and its change with the mesh isn't given. With an eighth of the points on the mesh for the Fermi surface, the resistivity comes out 2% lower, and changes by up to 3% along single directions, and the wire's differs by 1%. The full mesh's density of states is within 3% of the converged one. The phonons' own mesh wasn't refined. The phonons were calculated directly at none of the wavevectors that would double the primitive cell, so an instability there could be missed.", "The remaining notes are on the crystal's structure and ground state.", "Only some starts reach its moments, and DFT often gives such a metal moments that the real one lacks, so this one's may not be real."]}, "run_times": {"this_property": ["r²SCAN single point, 2 runs (6 atoms): 7 s (75 k-points) and 17 s (512 k-points) on 4 vCPUs (Intel Xeon).", "r²SCAN relaxation (6 atoms, 243 k-points, 5 steps): 27 s on 4 vCPUs (Intel Xeon).", "r²SCAN DFPT electron–phonon coupling with its ground state, Boltzmann resistivity and Eliashberg equations (6 atoms, 243 k-points, 9-point q-mesh, 1,944-point fine k- and q-mesh): 46 min on 16 vCPUs (Intel Xeon).", "Together these used 12 vCPU-hours."]}}